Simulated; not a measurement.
{"material": "amorphous Si₆₆Al₃₄ oxide", "family": "silicate glasses and oxynitrides", "design": {"base": "Si", "second": "Al", "second_percent": 34, "third": null, "third_percent": 0, "fourth": null, "fourth_percent": 0, "nitrogen": 0}, "nominal_atomic_percent": {"Al": 12.01, "O": 64.66, "Si": 23.32}, "method": "The learned potential PET-MAD-S 1.6 cooled 6 melts of about 100 atoms (starting temperature 4100 to 4400 K) at 90 to 97 K/ps, with its pressure corrected to DFT's, to 45% of their starting temperature, and then to 300 K in a few ps. r²SCAN+rVV10 then relaxed each glass's atoms and volume at 0 K. Springs kept the hot anions from pairing. So fast a quench leaves more disorder than a real glass has, and the composition may really crystallise or unmix. VASP then calculated the cells in r²SCAN+rVV10 at one k-point, without spin. A learned potential proposes how the ions follow a strain or a field, and directions in which it slides are pinned. That can leave one cell's modulus a fifth too high. The moduli are Voigt's averages, an upper bound. Neighbours are counted within 1.32 times the cation's usual distance to its three nearest anions, and their means are over the cations. The mean bond length averages each kind of bond's median. The formation energy is from the elements' crystals and molecules, with no correction. The electrons' responses are plain r²SCAN's. The spectrum is of independent electrons on a finer mesh, with the empty bands raised by HSE06's shift. Tauc's line is fitted where α is 30,000 to 200,000 per cm, and no gap is given where it ends well below the cells' lowest transitions. The index is at 633 nm, from ε∞ in a finite field, with that spectrum's dispersion.", "check_against_measurements": {"summary": "Against measurements on dense films and bulk glasses of oxides and oxynitrides, this method's mean error, and its root-mean-square error in a change, were: density 1% low and 5% (45 cases); Young's modulus 18% low and 21% (29 cases); index 1% high and 3% (34 cases); dielectric constant κ 3% low and 37% (76 cases); Tauc gap 13% low and 23% (31 cases, and 1 with no value). Over amorphous materials of all sorts, they were 1% high and 2% for 50 bond lengths, and 1% high and 13% for 53 coordination numbers. No formation energy or thermal conductivity was compared.", "properties": {"density": {"bar": "met", "least_change_taken_as_resolved": "12%"}, "Young's modulus": {"bar": "missed, with an error in a change of 21% (23% among films), against a bar of 11% and 64% for predicting no change", "least_change_taken_as_resolved": "26%"}, "refractive index": {"bar": "missed, with an error in a change of 4.1% among films, against a bar of 3.5% and 19% for predicting no change", "least_change_taken_as_resolved": "7%"}, "dielectric constant κ": {"bar": "missed, with an error in a change of 37% (45% among films), against a bar of 15% and 90% for predicting no change", "least_change_taken_as_resolved": "45%"}, "Tauc gap": {"bar": "missed, with an error in a change of 23%, against a bar of 9% and 39% for predicting no change", "least_change_taken_as_resolved": "26%"}, "mean bond length": {"bar": "missed, with an error in a change of 2.7% among films, against a bar of 2% and 22% for predicting no change", "least_change_taken_as_resolved": "4%"}, "mean coordination number": {"bar": "missed, with an error in a change of 13% (15% among films), against a bar of 10% and 69% for predicting no change", "least_change_taken_as_resolved": "17%"}}}, "density_g_per_cm3": {"mean": 2.376, "standard_error": 0.042, "cells": 6}, "youngs_modulus_gpa": {"mean": 80.783, "standard_error": 2.3, "cells": 6}, "refractive_index": {"mean": 1.5, "standard_error": 0.012, "cells": 4}, "static_dielectric_constant": {"mean": 4.523, "standard_error": 0.161, "cells": 4}, "tauc_gap_ev": {"mean": 6.348, "standard_error": 0.033, "cells": 4}, "mean_coordination": {"mean": 4.009, "standard_error": 0.017, "cells": 6}, "mean_bond_length_angstrom": {"mean": 1.667, "standard_error": 0.003, "cells": 6}, "formation_energy_ev_per_atom": {"mean": -2.992, "standard_error": 0.006, "cells": 6}, "neighbours": {"Al": {"O": {"number": 4.028, "median_distance_angstrom": 1.758}}, "O": {"Al": {"number": 0.751, "median_distance_angstrom": 1.758}, "Si": {"number": 1.44, "median_distance_angstrom": 1.619}}, "Si": {"O": {"number": 4.0, "median_distance_angstrom": 1.619}}}, "spectrum": {"note": "Near and below the gap it includes the defect states that so fast a quench leaves.", "photon_energy_ev": [5.3, 5.8, 6.3, 6.8, 7.3, 7.8, 8.3, 8.8, 9.3], "epsilon_2": [0.0, 0.004, 0.018, 0.049, 0.113, 0.218, 0.367, 0.518, 0.674]}, "notes_on_the_results": {"remarks": ["HSE06's highest filled and lowest empty levels at Γ, which may be a defect's, lie 5.59, 5.46, 5.64, 5.26 eV apart in the cells. It puts the six levels on each side of the gap 1.13 eV further apart, on average, than r²SCAN does.", "Tauc's line is fitted to the cells' mean r²SCAN spectrum of independent electrons, raised by that much, where α is 30,000 to 200,000 cm⁻¹. α first reaches 10,000 cm⁻¹ at 6.80 eV and 100,000 cm⁻¹ at 8.45 eV.", "The cells' own indices are 1.502, 1.494, 1.474, 1.530, and those cells' mean density is 2.334 g/cm³."]}, "run_times": ["melt and quench on the learned potential PET-MAD-S 1.6, 6 runs (99 to 102 atoms): 3,842 to 4,333 s each on 4 vCPUs (AMD EPYC, Intel Xeon).", "r²SCAN+rVV10 relaxation in VASP, 6 runs (99 to 102 atoms): 175 to 383 s each on 16 vCPUs (AMD EPYC, Intel Xeon).", "r²SCAN response to a field in VASP, 4 runs (99 to 102 atoms): 692 to 1,531 s each on 16 vCPUs (AMD EPYC, Intel Xeon).", "r²SCAN+rVV10 force constants in VASP, 4 runs (99 to 102 atoms): 385 to 464 s each on 16 vCPUs (AMD EPYC, Intel Xeon).", "r²SCAN+rVV10 elastic constants in VASP, 6 runs (99 to 102 atoms): 600 to 1,109 s each on 16 vCPUs (AMD EPYC, Intel Xeon).", "HSE06 levels in VASP, 4 runs (99 to 102 atoms): 95 to 164 s each on 16 vCPUs (AMD EPYC, Intel Xeon).", "r²SCAN optical spectrum in VASP, 4 runs (99 to 102 atoms): 328 to 402 s each on 16 vCPUs (AMD EPYC, Intel Xeon).", "r²SCAN response to a field in VASP (again, by damped steps, as the Born charges had missed their sum rule), 2 runs (99 to 102 atoms): 1,189 to 1,891 s each on 16 vCPUs (AMD EPYC, Intel Xeon)."]}